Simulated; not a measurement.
{"formula": "Ge2S3I2", "space_group": "P-3", "property": "Bader charges", "method": {"name": "r²SCAN+rVV10, with Bader's analysis of the density", "program": "our DFT code", "known_error": "In our tests on over 100 crystals, our DFT code's and VASP's mean charges of an element differed by 0.01 e in the median, and by about 0.3 e at most, in perchlorates, where our DFT code's match a calculation with all the electrons."}, "notes": ["A Bader charge is not an oxidation state: in a salt it's usually smaller, and in an alloy it also counts how the atoms share the space.", "Our own script averages the atoms' charges, and gives any maximum of the density on a bond between two like atoms of a non-metal or metalloid to those atoms.", "The values leave out spin–orbit coupling.", "The remaining notes are on the crystal's structure and ground state.", "In a crystal of molecules, the gap in r²SCAN+rVV10 was typically 35 to 45% narrower than by G₀W₀ in our tests.", "With spin–orbit coupling a gap in r²SCAN+rVV10 is usually too narrow, so it needn't be nearer the real one than the gap without."], "caution": "The crystal's structure or ground state is in some doubt; see the notes after the results.", "structure": {"cell": {"a": 10.572, "c": 9.447}, "sites": [["Ge", "2d", "1/3", "2/3", 0.0646], ["Ge", "6g", 0.1753, 0.4599, 0.7671], ["S", "6g", 0.1094, 0.6139, 0.6787], ["S", "6g", 0.1616, 0.4427, 1.0012], ["I", "2d", "1/3", "2/3", 0.3289], ["I", "6g", -0.0107, 0.2113, 0.6806]], "relaxed_in": "r²SCAN+rVV10", "starting_structure": "a calculated one from the Materials Project"}, "values": {"mean_charges_e": {"Ge": 1.29, "S": -0.7, "I": -0.24}, "mean_basin_volumes_Å3": {"Ge": 13.7, "S": 32.4, "I": 48.3}}, "ground_state": {"method": "r²SCAN+rVV10", "program": "our DFT code", "energy_above_hull_meV_per_atom": 7, "magnetic_order": "none"}, "notes_on_the_results": {"notes": ["The basins leave out 3% of the cell, where the density is under 0.001 electrons per bohr³.", "The remaining notes are on the crystal's structure and ground state.", "The ground state's band edges weren't searched for again with spin–orbit coupling, so its gap with that may be too wide."]}, "run_times": {"this_property": ["Our DFT code, r²SCAN+rVV10 single point with Bader charges (28 atoms, 4×4×4 k-mesh): 28 s on 16 vCPUs (Intel Xeon)."]}}